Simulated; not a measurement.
{"formula": "CaAs2O6", "space_group": "P-31m", "property": "point defect", "of": {"defect": "Cl on O's site"}, "method": {"name": "HSE06 supercell at one k-point, with the atoms held where r²SCAN left them after a search in PBEsol, and corrected for its size", "program": "VASP 6.6.1, with our DFT code for the band gap and the permittivities, and pydefect 0.10.1 for the correction", "known_error": "Twenty donors' levels were 0.13 eV from measured ones on average, but the eight deeper than 0.1 eV were 0.3 off and the worst 1.2."}, "notes": ["Charges from +1 to −1 were calculated, in a supercell of 72 atoms whose images lie 9.7 Å apart. There, at one mean-value k-point, away from Γ, VASP relaxed eight defect structures with PBEsol, and then, with r²SCAN, the best at each charge that the defect held. A relaxation stops, often at its first step in the second functional, once it is predicted to gain under 4 meV more in the first or 8 meV in the second, and that gain is counted. One that runs out of steps may have up to 50 meV left. The size correction (after Kumagai and Oba) uses a static permittivity of 7.0 to 11.1 by axis.", "Only the nearest neighbours are listed, so longer bonds may be left out.", "The remaining notes are on the crystal's structure and ground state.", "The gap in r²SCAN is typically 20 to 30% too narrow, by our tests."], "caution": "Some of these results are doubtful; see the notes after them.", "values": {"host_band_gap_eV": 5.71, "stable_charges": [1, 0, -1], "transition_levels": [{"charges": "+1/0", "above_valence_band_eV": 4.62, "below_conduction_band_eV": 1.09}, {"charges": "0/-1", "above_valence_band_eV": 4.63, "below_conduction_band_eV": 1.08}]}, "structure": {"cell": {"a": 4.841, "c": 5.098}, "sites": [["Ca", "1a", 0, 0, 0], ["As", "2d", "1/3", "2/3", 0.5], ["O", "6k", 0.3769, 0, 0.2981]], "relaxed_in": "r²SCAN", "starting_structure": "a calculated one from the Materials Project"}, "ground_state": {"method": "r²SCAN", "program": "our DFT code", "energy_above_hull_meV_per_atom": 0, "magnetic_order": "none"}, "notes_on_the_results": {"notes": ["VASP then ran HSE06 on three of the defect's structures and on the perfect cell, with the atoms held. Those are the states that were stable in r²SCAN or might become so, and the hybrid hasn't tested any other charge. The valence-band top is the perfect cell's highest level, moved by r²SCAN's step from its k-point to the true top, and the gap of 5.7 eV is HSE06's by our DFT code.", "As the Fermi level rises through the gap, the defect's charge goes from +1 to 0, then −1. (+1/0) lies 4.62 eV above the valence-band top and 1.09 eV below the conduction-band bottom. (0/−1) lies 4.63 eV above the valence-band top and 1.08 eV below the conduction-band bottom.", "Counting from the valence-band top, the study from r²SCAN's energies, in the same gap, has (+1/0) at 4.50 eV; (0/−1) at 4.64 eV.", "At a charge of +1, it has 2 As at 2.37 Å, 2 Ca at 2.56 to 3.14 Å and 6 O at 2.74 to 2.81 Å, where O had 2 As at 1.84 Å, 1 Ca at 2.37 Å and 5 O at 2.38 to 2.63 Å, and lies 0.6 Å off the site. At a charge of 0, with one unpaired electron and 50% of the atoms' spin on one As and one O, it has 2 As at 2.36 to 2.54 Å, 2 Ca at 2.53 to 3.02 Å and 3 O at 2.65 to 2.73 Å, where O had 2 As at 1.84 Å, 1 Ca at 2.37 Å and 2 O at 2.63 Å, and lies 0.7 Å off the site. At a charge of −1, it has 2 As at 2.41 to 2.65 Å, 2 Ca at 2.53 to 2.94 Å and 4 O at 2.59 to 2.82 Å, where O had 2 As at 1.84 Å, 1 Ca at 2.37 Å and 2 O at 2.63 Å, and lies 0.9 Å off the site.", "The charge 0 is stable by only 0.01 eV, which is within this method's error, so it may not be stable at all. HSE06 often makes so wide a gap too narrow, by a few tenths of an eV or, in the widest, by over 2 eV, so levels may lie further from one edge or both than is given, and one just inside the true gap may be missed."]}, "run_times": {"this_property": ["Our DFT code, r²SCAN single point (9 atoms, 5×5×5 k-mesh): 6 s on 4 vCPUs (AMD EPYC).", "Our DFT code, HSE06 single point with band energies (9 atoms, 4×4×4 k-mesh, bands at 4 k-points): 21 s on 16 vCPUs (AMD EPYC).", "Our DFT code, r²SCAN single point with band energies (9 atoms, 6×6×6 k-mesh, bands at 4 k-points): 7 s on 4 vCPUs (AMD EPYC).", "Our DFT code, r²SCAN DFPT Γ-point phonons, permittivity and Born charges with their ground state (9 atoms, 5×5×5 k-mesh, further k-points of its own for the field's response): 11 s on 16 vCPUs (AMD EPYC).", "pydefect, finite-size charge corrections, 9 runs: 2 to 4 s each on 4 vCPUs, summing to 20 s.", "Its runs, timed or not, include those on the perfect crystal, and the semilocal search for the defect's structures."]}}